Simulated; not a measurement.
{"material": "amorphous Ag₁₄Te₈₆", "family": "selector and phase-change alloys", "design": {"base": "Te", "second": "Ag", "second_percent": 14, "third": null, "third_percent": 0, "fourth": null, "fourth_percent": 0}, "nominal_atomic_percent": {"Ag": 14.0, "Te": 86.0}, "method": "One cell of this glass, which learned potentials quenched from the melt and DFT then relaxed. One cell's values scatter about the glass's. The melts were cooled under a load, which was chosen to bring six trial glasses near their measured densities. So fast a quench leaves more disorder than a real glass has, and the composition may really crystallise or unmix. VASP then calculated the cells in r²SCAN+rVV10 at one k-point, without spin. A cell counts as relaxed if no force is over 0.15 eV/Å. A learned potential proposes how the ions follow a strain or a field, and directions in which it slides are pinned. That can leave one cell's modulus a fifth too high. The moduli are Voigt's averages, an upper bound. Neighbours are counted within 0.4 Å of the sum of their covalent radii but not across four-membered rings, and their means are over the atoms. The mean bond length averages each kind of bond's median. The formation energy is from the elements' crystals and molecules, whose runs had their own cutoff and k-meshes, with no correction. The electrons' responses are plain r²SCAN's. The spectrum is of independent electrons on a finer mesh, with the empty bands raised by HSE06's shift. Tauc's line is fitted where α is 100,000 to 400,000 per cm. The index is at 1550 nm, from that spectrum alone. The index leaves out the defects' absorption, below the Tauc gap or under 0.25 eV in r²SCAN. A nearly gapless cell's index can be a fifth from the others'.", "check_against_measurements": {"summary": "Against measurements on chalcogenide films and glasses, this method's mean error, and its root-mean-square error in a change, were: density 3% low and 4% (32 cases, and 1 with no value); Young's modulus 14% low and 20% (32 cases); index 7% high and 11% (18 cases); dielectric constant κ 4% high and 24% (8 cases, and 2 with no value); Tauc gap 22% low and 29% (27 cases). Over amorphous materials of all sorts, they were 1% high and 2% for 50 bond lengths, and 1% high and 13% for 53 coordination numbers. Between like materials the Tauc gap did no better than predicting no change. There were too few cases to judge dielectric constant κ. No formation energy or thermal conductivity was compared.", "properties": {"density": {"bar": "met", "least_change_taken_as_resolved": "10%"}, "Young's modulus": {"bar": "missed, with an error in a change of 20%, against a bar of 13% and 44% for predicting no change", "least_change_taken_as_resolved": "22%"}, "refractive index": {"bar": "missed, with an error in a change of 11%, against a bar of 3.5% and 22% for predicting no change", "least_change_taken_as_resolved": "13%"}, "mean bond length": {"bar": "missed, with an error in a change of 2.7% among films, against a bar of 2% and 22% for predicting no change", "least_change_taken_as_resolved": "4%"}, "mean coordination number": {"bar": "missed, with an error in a change of 13% (15% among films), against a bar of 10% and 69% for predicting no change", "least_change_taken_as_resolved": "17%"}}, "failed": {"Tauc gap, between like materials": "an error in a change of 29%, against a bar of 9% and 24% for predicting no change"}}, "atoms_in_the_cell": {"Ag": 14, "Te": 86}, "density_g_per_cm3": 6.291, "youngs_modulus_gpa": 24.875, "mean_coordination": 3.16, "mean_bond_length_angstrom": 2.879, "formation_energy_ev_per_atom": 0.091, "bulk_modulus_gpa": 23.429, "shear_modulus_gpa": 9.401, "failures": [], "structure_from_the_learned_potential": {"cubic_cell_side_angstrom": 14.614, "positions_angstrom": {"Ag": [[3.486, 11.887, 8.909], [10.047, 8.244, 14.607], [0.135, 10.613, 3.808], [14.363, 4.334, 13.353], [4.378, 3.784, 8.212], [13.83, 2.926, 6.451], [6.312, 8.083, 4.145], [7.404, 9.868, 9.847], [12.184, 3.398, 11.814], [1.555, 5.815, 5.437], [1.368, 8.814, 14.173], [9.429, 3.569, 6.535], [12.469, 10.894, 12.257], [11.87, 11.388, 5.164]], "Te": [[14.284, 7.345, 1.54], [6.851, 8.277, 12.086], [14.352, 8.762, 11.758], [7.671, 3.269, 1.728], [14.564, 13.658, 7.465], [5.326, 6.349, 0.141], [0.415, 0.707, 5.239], [4.173, 6.77, 2.653], [3.122, 0.567, 1.85], [10.266, 12.774, 8.938], [10.581, 14.367, 11.896], [12.683, 6.37, 12.29], [13.805, 2.376, 0.749], [7.879, 9.735, 7.126], [12.712, 8.901, 4.313], [12.598, 11.126, 8.08], [0.333, 12.826, 2.218], [3.847, 13.354, 4.264], [5.654, 11.864, 10.67], [4.945, 5.348, 10.654], [6.841, 14.552, 7.018], [14.026, 7.439, 6.297], [0.156, 0.069, 12.667], [7.701, 3.468, 10.713], [13.032, 1.34, 8.764], [5.64, 4.255, 4.092], [8.531, 9.315, 3.058], [3.873, 9.577, 12.623], [10.161, 6.072, 3.504], [12.456, 13.815, 1.325], [11.209, 3.159, 14.459], [8.201, 6.274, 1.392], [7.138, 14.007, 9.771], [10.842, 0.517, 7.05], [9.233, 0.205, 3.611], [2.026, 5.824, 13.682], [6.702, 13.454, 0.76], [10.03, 2.923, 3.825], [1.529, 11.481, 6.053], [3.146, 1.182, 6.31], [9.854, 0.687, 14.449], [0.143, 2.417, 11.118], [0.899, 11.752, 14.278], [2.251, 9.046, 2.283], [6.498, 0.832, 2.87], [7.605, 9.755, 14.385], [7.505, 11.775, 3.674], [5.154, 11.813, 6.602], [4.496, 10.95, 2.74], [6.312, 7.355, 8.746], [9.188, 11.977, 6.064], [2.995, 2.696, 3.647], [11.71, 8.643, 9.077], [0.36, 5.8, 9.397], [12.088, 14.198, 4.696], [10.894, 11.588, 1.968], [13.866, 12.783, 10.745], [11.805, 6.14, 0.941], [7.777, 5.972, 5.254], [1.656, 11.169, 11.095], [9.946, 10.552, 11.01], [4.538, 1.62, 10.103], [4.282, 5.677, 6.131], [3.194, 3.647, 12.257], [9.95, 7.748, 6.998], [1.09, 5.125, 2.777], [1.503, 4.011, 7.653], [4.239, 9.385, 5.48], [12.146, 5.304, 9.368], [3.454, 14.607, 12.644], [2.866, 7.416, 11.08], [12.25, 9.948, 0.216], [10.297, 2.031, 10.279], [3.746, 8.527, 8.377], [2.543, 14.594, 8.955], [8.513, 4.824, 13.101], [8.637, 12.049, 13.09], [9.536, 7.18, 11.971], [13.41, 3.588, 3.298], [6.947, 2.657, 7.458], [5.42, 3.403, 14.414], [11.96, 4.921, 6.415], [6.186, 0.633, 13.238], [0.657, 9.541, 7.835], [3.633, 12.466, 0.032], [8.91, 5.383, 8.856]]}}, "structure_relaxed_by_dft": {"cubic_cell_side_angstrom": 14.88, "positions_angstrom": {"Ag": [[3.608, 12.563, 9.437], [10.13, 8.246, 0.092], [0.555, 10.365, 3.723], [14.716, 4.431, 13.568], [4.406, 3.927, 8.125], [14.099, 2.788, 6.896], [6.493, 8.301, 3.585], [7.386, 10.417, 10.247], [12.531, 3.429, 12.027], [1.436, 5.919, 5.472], [1.484, 8.66, 14.398], [9.625, 3.796, 6.666], [12.765, 10.945, 12.233], [11.593, 11.389, 5.638]], "Te": [[14.215, 8.16, 1.425], [6.902, 8.668, 12.416], [14.379, 8.665, 12.153], [7.816, 3.35, 1.679], [0.099, 13.593, 7.07], [5.509, 6.428, 0.017], [0.181, 0.808, 5.206], [4.309, 6.985, 2.515], [3.258, 0.352, 2.168], [10.456, 12.944, 9.131], [10.785, 14.648, 12.256], [12.826, 6.403, 12.585], [13.994, 2.594, 0.816], [7.852, 9.975, 7.503], [13.06, 9.278, 4.603], [12.836, 11.363, 8.33], [0.575, 12.625, 2.092], [3.867, 13.641, 4.58], [5.933, 12.651, 10.989], [5.239, 5.302, 10.873], [6.701, 0.172, 7.245], [14.22, 7.571, 6.476], [0.053, 14.787, 13.044], [7.902, 3.682, 10.638], [13.253, 1.217, 9.164], [5.589, 4.262, 3.953], [8.916, 9.618, 3.511], [3.742, 9.46, 12.568], [10.064, 6.605, 3.627], [12.937, 13.642, 1.768], [11.451, 3.362, 14.595], [8.249, 6.362, 1.346], [7.672, 14.477, 9.849], [11.069, 0.276, 7.279], [9.665, 0.314, 3.666], [2.129, 5.835, 13.942], [6.901, 13.882, 0.817], [10.302, 2.936, 4.085], [1.825, 11.384, 6.093], [2.951, 1.321, 6.123], [9.773, 1.164, 14.448], [0.149, 2.289, 11.416], [1.009, 11.751, 14.198], [2.717, 9.378, 2.082], [6.776, 0.835, 2.913], [7.812, 9.918, 14.842], [7.683, 12.187, 3.811], [5.278, 11.759, 7.278], [5.008, 11.064, 3.151], [6.418, 7.648, 9.263], [9.075, 12.349, 6.467], [2.948, 2.811, 3.364], [11.824, 8.907, 9.246], [0.171, 5.726, 9.787], [12.29, 14.184, 4.831], [11.277, 11.378, 2.396], [14.17, 12.945, 10.945], [12.07, 6.46, 1.068], [7.583, 6.231, 5.172], [1.733, 11.29, 11.155], [10.096, 10.721, 11.341], [4.504, 1.703, 9.808], [4.249, 5.687, 6.0], [3.439, 3.215, 11.922], [10.133, 8.136, 7.144], [0.916, 5.835, 2.708], [1.454, 4.289, 7.801], [4.404, 9.563, 5.801], [12.19, 5.356, 9.474], [3.222, 0.222, 13.348], [2.828, 7.015, 11.463], [12.289, 10.151, 0.035], [10.784, 1.942, 10.422], [3.762, 8.264, 8.42], [2.315, 0.076, 8.731], [8.824, 5.004, 13.021], [9.0, 12.136, 13.588], [9.549, 7.539, 12.114], [13.834, 3.939, 3.25], [7.106, 2.89, 7.367], [5.65, 3.468, 14.65], [12.213, 4.76, 6.663], [6.127, 0.67, 13.552], [0.846, 9.475, 7.967], [3.638, 12.534, 14.642], [9.074, 5.598, 8.799]]}}, "run_times": ["melt and quench on the learned potential PET-MAD-S 1.6 (with VASP's single points, to correct its pressure), 6 runs (100 atoms): 5,332 to 8,372 s each on 4 vCPUs (AMD EPYC).", "r²SCAN+rVV10 relaxation in VASP, 6 runs (100 atoms): 1,496 to 5,544 s each on 16 vCPUs (AMD EPYC, Intel Xeon).", "a step, with no result, 4 runs: 108 to 197 s each on 16 vCPUs (AMD EPYC).", "r²SCAN+rVV10 elastic constants in VASP, 5 runs (100 atoms): 1,435 to 2,480 s each on 16 vCPUs (AMD EPYC).", "HSE06 levels in VASP, 4 runs (100 atoms): 291 to 628 s each on 16 vCPUs (AMD EPYC, Intel Xeon).", "r²SCAN optical spectrum in VASP, 4 runs (100 atoms): 926 to 1,501 s each on 16 vCPUs (AMD EPYC).", "r²SCAN+rVV10 elastic constants in VASP, with no result: 270 s on 16 vCPUs (AMD EPYC)."]}